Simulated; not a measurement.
{"formula": "C18H14FN3O2S2", "space_group": "P-1", "property": "Bader charges", "method": {"name": "r²SCAN+rVV10, with Bader's analysis of the density", "program": "our DFT code", "known_error": "In our tests on over 100 crystals, our DFT code's and VASP's mean charges of an element differed by 0.01 e in the median, and by about 0.3 e at most, in perchlorates, where our DFT code's match a calculation with all the electrons."}, "notes": ["Sites are numbered by element in the order of the structure's list, and are given only where an element's atoms differ by 0.05 e or more.", "A Bader charge is not an oxidation state: in a salt it's usually smaller, and in an alloy it also counts how the atoms share the space.", "Our own script averages the atoms' charges, and gives any maximum of the density on a bond between two like atoms of a non-metal or metalloid to those atoms.", "The remaining notes are on the crystal's structure and ground state.", "In a crystal of molecules, the gap in r²SCAN+rVV10 was typically 35 to 45% narrower than by G₀W₀ in our tests."], "values": {"mean_charges_e": {"C": 0.24, "H": 0.08, "O": -1.19, "N": -0.93, "S": 0.19, "F": -0.7}, "charges_of_unlike_sites_e": {"C1": 1.51, "C2": 0.95, "C3": -0.01, "C4": -0.02, "C5": -0.13, "C6": 0.45, "C7": 0.5, "C8": -0.01, "C9": 0.0, "C10": 0.01, "C11": 0.3, "C12": 0.45, "C13": 0.0, "C14": -0.04, "C15": 0.03, "C16": -0.03, "C17": 0.46, "C18": -0.02, "H1": 0.1, "H2": 0.04, "H3": 0.11, "H4": 0.06, "H5": 0.1, "H6": 0.11, "H7": 0.06, "H8": 0.1, "H9": 0.13, "H10": 0.03, "H11": 0.06, "H12": 0.05, "H13": 0.06, "H14": 0.07, "O1": -1.17, "O2": -1.22, "N1": -0.73, "N2": -1.32, "N3": -0.73, "S1": 0.34, "S2": 0.05}, "mean_basin_volumes_Å3": {"C": 9.5, "H": 6.3, "O": 15.8, "N": 13.3, "S": 24.2, "F": 16.1}}, "structure": {"cell": {"a": 6.354, "b": 8.448, "c": 16.503, "alpha": 75.74, "beta": 81.62, "gamma": 70.24}, "sites": [["C", "2i", -0.0059, 0.2428, 0.2453], ["C", "2i", 0.0331, 0.0069, 0.6497], ["C", "2i", 0.0223, 0.1509, 0.9149], ["C", "2i", 0.0533, 0.0485, 0.8576], ["C", "2i", 0.1307, 0.6269, 0.8257], ["C", "2i", 0.1457, 0.7895, 0.4667], ["C", "2i", 0.1976, 0.2043, 0.9282], ["C", "2i", 0.234, 0.5335, 0.5815], ["C", "2i", 0.2584, -0.0009, 0.8115], ["C", "2i", 0.2851, 0.6798, 0.5344], ["C", "2i", 0.3082, 0.8712, 0.7563], ["C", "2i", 0.3368, 0.3362, 0.011], ["C", "2i", 0.3684, 0.4221, 0.6442], ["C", "2i", 0.4012, 0.1604, 0.8807], ["C", "2i", 0.3898, 0.3978, 0.3864], ["C", "2i", 0.4286, 0.0591, 0.8226], ["C", "2i", 0.4446, 0.5419, 0.3417], ["C", "2i", 0.4739, 0.7129, 0.5514], ["H", "2i", 0.0393, 0.65, 0.8853], ["H", "2i", 0.0839, 0.9942, 0.1504], ["H", "2i", 0.0941, 0.5029, 0.5665], ["H", "2i", 0.1351, 0.812, 0.048], ["H", "2i", 0.1414, 0.4989, 0.8192], ["H", "2i", 0.2438, 0.3736, 0.3724], ["H", "2i", 0.269, 0.4085, 0.0601], ["H", "2i", 0.3326, 0.3064, 0.6791], ["H", "2i", 0.4396, 0.8872, 0.7078], ["H", "2i", 0.4086, 0.4146, 0.9588], ["H", "2i", 0.4139, 0.9743, 0.2147], ["H", "2i", 0.4664, 0.2166, 0.0355], ["H", "2i", 0.4634, 0.794, 0.1128], ["H", "2i", 0.4804, 0.1764, 0.4853], ["O", "2i", 0.1531, 0.3012, 0.987], ["O", "2i", 0.1704, 0.2407, 0.2673], ["N", "2i", 0.0372, 0.2329, 0.5489], ["N", "2i", 0.1116, 0.8771, 0.7179], ["N", "2i", 0.1403, 0.1171, 0.6153], ["S", "2i", 0.208, 0.9629, 0.3973], ["S", "2i", 0.4068, 0.6479, 0.8167], ["F", "2i", 0.3069, 0.6544, 0.2836]], "relaxed_in": "r²SCAN+rVV10", "starting_structure": "a measured one from the Crystallography Open Database"}, "ground_state": {"method": "r²SCAN+rVV10", "program": "our DFT code", "energy_above_hull_meV_per_atom": 284, "magnetic_order": "none"}, "notes_on_the_results": {"notes": ["The basins leave out 2% of the cell, where the density is under 0.001 electrons per bohr³.", "The remaining notes are on the crystal's structure and ground state.", "Its volume ends 7% smaller than in the measured structure from which it began. The calculation leaves out thermal and zero-point expansion."]}, "run_times": {"this_property": ["Our DFT code, r²SCAN+rVV10 single point with Bader charges (80 atoms, 60 k-points): 68 s on 16 vCPUs (Intel Xeon)."]}}